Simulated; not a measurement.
{"formula": "MnAuBr4", "space_group": "P-1", "property": "a calculation that gave no result", "of": {"calculation": "a fit to the energies of spin orders", "settings": {"transition": "Néel"}}, "method": {"name": "a fit to the energies of spin orders, for the crystal as relaxed in r²SCAN+U+rVV10 (U = 1.7 eV on Mn)", "program": "The DFT code for the ground state"}, "notes": ["The remaining notes are on the crystal's structure and ground state.", "r²SCAN+U+rVV10 can choose the wrong magnetic order, or give one to a crystal that really has none."], "caution": "The crystal's structure or ground state is in some doubt; see the notes after the results.", "structure": {"cell": {"a": 6.593, "b": 6.67, "c": 7.901, "alpha": 94.36, "beta": 92.03, "gamma": 103.53}, "sites": [["Mn", "2i", 0.2366, 0.0067, 0.3821], ["Au", "2i", 0.252, 0.4938, 0.1369], ["Br", "2i", 0.0219, 0.7409, 0.1151], ["Br", "2i", 0.033, 0.7727, 0.6035], ["Br", "2i", 0.4587, 0.231, 0.1519], ["Br", "2i", 0.4916, 0.2331, 0.6402]], "relaxed_in": "r²SCAN+U+rVV10 (U = 1.7 eV on Mn)", "starting_structure": "a calculated one from the Alexandria database"}, "ground_state": {"method": "r²SCAN+U+rVV10", "program": "dft", "energy_above_hull_meV_per_atom": 80, "magnetic_order": "antiferromagnetic", "kind_of_order_is_decided_in_this_method": false}, "notes_on_the_results": {"notes": ["The calculation in r²SCAN+U+rVV10 (U = 1.7 eV on Mn) gave no ordering temperature. The couplings were to be fitted to the energies of collinear orders. 12 runs were made, in cells of up to 48 atoms, of which 6 are left out, for moments that changed their sizes or directions. The k-meshes have 18 to 30 points. That leaves too few to fix the couplings, so there are no values. Spins that turn over or change size with their order don't follow a Heisenberg model.", "The remaining notes are on the crystal's structure and ground state.", "The crystal's relaxation began in space group C2/c with 12 atoms in the primitive cell, and didn't keep that symmetry.", "Against the structure on which the magnetic orders were first compared, the lowest one's relaxation strains the crystal by up to 20.4% and shifts atoms by up to 1.19 Å.", "The crystal has moments on Au, which has no U, and in our tests on such compounds the gap in r²SCAN+U+rVV10 was typically a third of HSE06's."]}, "run_times": {"this_calculation": ["r²SCAN+U+rVV10 single point, 12 runs (spin-polarised): from 20 s (24 atoms, 30 k-points) to 60 s (48 atoms, 18 k-points) on 16 vCPUs (Intel Xeon), summing to 7.8 min."]}}